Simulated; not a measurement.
{"formula": "RbCdPdF6", "space_group": "Imma", "property": "band gap", "method": {"name": "HSE06, without phonons or spin–orbit coupling", "program": "dft", "known_error": "In our one test on a magnet of a 4d or 5d metal HSE06's gap was about 2 eV wider than the measured one, and in 44 magnetic insulators of 3d metals it missed by 0.7 eV on average."}, "notes": ["Whether the gap is direct is judged in the zone of the magnetic cell, which is twice as large as the crystal's primitive cell and folds its bands.", "Excitations within a partly filled d shell can absorb light far below this gap.", "The remaining notes are on the crystal's structure and ground state.", "r²SCAN can choose the wrong magnetic order, or give one to a crystal that really has none."], "structure": {"cell": {"a": 7.278, "b": 7.762, "c": 10.21}, "sites": [["Rb", "4e", 0, 0.25, 0.6518], ["Cd", "4c", 0.25, 0.25, 0.25], ["Pd", "4a", 0, 0, 0], ["F", "4e", 0, 0.25, 0.0879], ["F", "4e", 0, 0.25, 0.3636], ["F", "16j", 0.1896, 0.0269, 0.8661]], "relaxed_in": "r²SCAN", "starting_structure": "a calculated one from the Alexandria database"}, "values": {"band_gap_eV": 3.1, "gap_type": "direct", "least_direct_gap_eV": 3.1, "sizes_of_the_largest_moments_within_atomic_spheres_μB": {"Pd": 0.62}}, "ground_state": {"method": "r²SCAN", "program": "dft", "energy_above_hull_meV_per_atom": 48, "band_gap_eV": 1.37, "magnetic_order": "antiferromagnetic"}, "run_times": {"this_property": ["HSE06 single point with band energies (36 atoms, 18 k-points, bands at 6 k-points, spin-polarised): 87 s on 32 vCPUs (Intel Xeon)."]}}